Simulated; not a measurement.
{"formula": "Ti4Ta2C3As3", "space_group": "C2/c", "property": "Bader charges", "method": {"name": "r²SCAN, with Bader's analysis of the density", "program": "our DFT code", "known_error": "In our tests on over 100 crystals, our DFT code's and VASP's mean charges of an element differed by 0.01 e in the median, and by about 0.3 e at most, in perchlorates, where our DFT code's match a calculation with all the electrons."}, "notes": ["A Bader charge is not an oxidation state: in a salt it's usually smaller, and in an alloy it also counts how the atoms share the space.", "Our own script averages the atoms' charges, and gives any maximum of the density on a bond between two like atoms of a non-metal or metalloid to those atoms.", "Electrons between the atoms, as in an electride, count as an atom's unless the density has a maximum there.", "The values leave out spin–orbit coupling."], "structure": {"cell": {"a": 9.772, "b": 5.644, "c": 12.235, "beta": 105.45}, "sites": [["Ti", "8f", 0.1154, 0.0796, 0.0963], ["Ti", "8f", 0.2161, 0.0855, 0.4037], ["Ta", "8f", 0.0531, 0.4151, 0.904], ["C", "4c", 0.25, 0.25, 0], ["C", "8f", 0.0836, 0.2493, 0.5], ["As", "4e", 0, 0.9251, 0.25], ["As", "8f", 0.1708, 0.4125, 0.25]], "relaxed_in": "r²SCAN", "starting_structure": "a calculated one from the Open Quantum Materials Database"}, "values": {"mean_charges_e": {"Ti": 1.59, "Ta": 1.67, "C": -2.01, "As": -1.22}, "mean_basin_volumes_Å3": {"Ti": 9.0, "Ta": 12.6, "C": 13.2, "As": 20.7}}, "ground_state": {"method": "r²SCAN", "program": "our DFT code", "energy_above_hull_meV_per_atom": 7, "magnetic_order": "none"}, "run_times": {"this_property": ["Our DFT code, r²SCAN single point with Bader charges (24 atoms, 288 k-points): 39 s on 16 vCPUs (AMD EPYC)."]}}